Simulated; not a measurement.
{"formula": "Rb2Au2ThSe4", "space_group": "C2/m", "property": "orbital make-up of the electronic states", "method": {"name": "r²SCAN+rVV10, with Löwdin's projections of the states", "program": "our DFT code", "known_error": "In our tests on 61 crystals, our DFT code and VASP agreed within 0.05 eV on a centre and 1 point on a share nine times in ten, but another choice of orbitals often changes a share by 10 to 60% of itself, and typically moves a centre by 0.1 eV, or by 0.3 for an early metal's d and 0.7 for a metal's p."}, "notes": ["Our DFT code projects the states on free atoms' orbitals, made orthogonal by Löwdin's method, and our own script averages over energy, so counts and shares are approximate.", "A shell's centre is the mean energy of the middle 80% of its filled states, over all its element's atoms, and its marks are the means around their 10% and 90% points. Its count includes its share of the bonds, so a formally empty shell has one too.", "Energies are from the valence-band top, and states are counted down to −12 eV, or −17 for Rb 4p, Th 6d and Se 4p. A shell may have gaps between its marks, so its centre is a mean and needn't be a level. Weight in a distant band can pull a mark far out, and the centre too.", "The shares of the highest filled and the lowest empty state are means over any states that are degenerate with them. Those within 0.3 eV can differ, since a flatter band nearby can outweigh that state.", "In reality the 5f states of Th are much changed by spin–orbit coupling and by correlation, which are left out, so their figures are only a rough guide.", "The d shell of Th is wide enough to take in part of the neighbours' states, so its weight in the filled states can be too high.", "The f shell of Th is empty in the free atom, so its count is mixed in from other states, and its weight in the filled states depends much on the projection.", "r²SCAN puts the empty f levels of Th too low, so their share of the lowest empty states can be too high."], "caution": "Some of these results are doubtful; see the notes after them.", "structure": {"cell": {"a": 15.439, "b": 4.275, "c": 8.15, "beta": 109.26}, "sites": [["Rb", "4i", 0.1356, 0, 0.577], ["Au", "4i", 0.3302, 0, 1.0019], ["Th", "2a", 0, 0, 0], ["Se", "4i", 0.1975, 0, 0.1969], ["Se", "4i", 0.4887, 0, 0.2449]], "relaxed_in": "r²SCAN+rVV10", "starting_structure": "a calculated one from the Alexandria database"}, "values": {"filled_shells": {"Rb 4p": {"electrons_per_atom": 6.0, "centre_eV": -11.47, "lower_mark_eV": -11.7, "upper_mark_eV": -11.4}, "Au 5d": {"electrons_per_atom": 9.7, "centre_eV": -3.87, "lower_mark_eV": -5.1, "upper_mark_eV": -1.6}, "Th 6d": {"electrons_per_atom": 2.4, "centre_eV": null, "lower_mark_eV": null, "upper_mark_eV": -1.6}, "Th 5f": {"electrons_per_atom": 0.6, "centre_eV": -1.84, "lower_mark_eV": -4.3, "upper_mark_eV": -0.8}, "Se 4p": {"electrons_per_atom": 4.7, "centre_eV": -2.88, "lower_mark_eV": -5.1, "upper_mark_eV": -1.0}}, "shares_within_0.3_eV_of_the_valence_band_top_percent": {"Se 4p": 62, "Au 5d": 29, "Th 5f": 3, "Th 6d": 2, "the rest": 3}, "shares_within_0.3_eV_of_the_conduction_band_bottom_percent": {"Th 6d": 31, "Se 4p": 15, "Th 5f": 3, "the rest": 50}, "shares_of_the_highest_filled_state_percent": {"Se 4p": 65, "Au 5d": 28, "Th 5f": 5, "the rest": 2}, "shares_of_the_lowest_empty_state_percent": {"Se 4p": 17, "Th 6d": 12, "the rest": 70}}, "ground_state": {"method": "r²SCAN+rVV10", "program": "our DFT code", "energy_above_hull_meV_per_atom": 53, "magnetic_order": "none"}, "notes_on_the_results": {"notes": ["Part of Th 6d lies far down, among the s bands, which pull its lower mark down to −11.8 eV, and can pull its centre too, which comes out at −4.05 eV, so neither is given as a value.", "The highest energy at which Rb 4p holds most of the states is −11.28 eV, and the next band begins 5.45 eV above that.", "The rest of the states lies in shells that aren't named, such as most elements' outer s, or in no orbital, as between the atoms. At the conduction-band bottom it is so large that the named shells are a poor description. Most metals' empty p shells aren't projected on, so their neighbours' counts and shares take in part of that weight.", "These states are calculated without spin–orbit coupling, which would split Au 5d, Rb 4p, Se 4p, Th 5f and Th 6d.", "The remaining notes are on the crystal's structure and ground state.", "The crystal's relaxation moved far from the starting structure.", "At its size, the gap in r²SCAN+rVV10 is typically 20 to 40% too narrow, by our tests, and can be under half the real one."]}, "run_times": {"this_property": ["Our DFT code, r²SCAN+rVV10 single point with density of states (9 atoms, 196 k-points, 1,568-point k-mesh for the density of states): 84 s on 16 vCPUs (Intel Xeon)."]}}